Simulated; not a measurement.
{"film": "amorphous In–Zn oxide (In:Zn = 1:5)", "defect": "one added H", "series": "Added H atoms in amorphous In–Zn oxide (In:Zn = 1:5), from site to site", "method": "Plane-wave PAW DFT in our DFT code, at the one k-point (¼, ¼, ¼) and at the film's own fixed lattice. r²SCAN found the structures, with the middle of a smooth cutoff at 330 eV in the searches and then at 540 eV. HSE06, DD-PBE0 and HISS are single points at those structures, at 510 eV. DD-PBE0 has 1/ε∞ = 0.253 of exact exchange, by the film's calculated ε∞, and HISS is a double range-separated hybrid. An even number of electrons was relaxed without spin, and then tested for a lower magnetic state in r²SCAN, but in the hybrids only at saddles with a narrow gap. \"HSE06, relaxed\" is no single point, but has each structure converged again in HSE06. At each charge DFT relaxed starting structures about the site, and for a full shell that stayed there a learned potential proposed more. The lowest form at the site was taken, which needn't be the lowest in the cell. Where hops were searched, it then settled, step by step, into any lower minimum that it reaches with its electrons kept, either over less than 0.2 eV or, if that minimum is no hop away, by a way no higher than its lowest hop. Values are for the settled form unless they say otherwise. H was searched throughout one sphere, of radius 3.5 Å about an O, so its forms lie at different places. At +1 it's a hydroxyl. At −1 it was searched as H⁻ on metal, and separately as a hydroxyl beside two electrons that metals trap within 4.2 Å of the H, and a level takes the lower of those in each method unless it says otherwise. That second search mostly began by drawing two metals together as the O between them made way. It had no learned potential, hops or settling, so how fast its form arises is unknown, and charge 0 wasn't started from it. A formation energy has the Fermi level at the conduction edge, counts O from ½O₂ and H from ½H₂ at rest, and has Kumagai and Oba's correction for a charge's images. A level (q/q′) is the Fermi level at which those charges tie. Levels are counted from the same method's conduction edge in the perfect cell, with its atoms at rest, so a negative one is in the gap and a positive one in the band. That edge is at Γ, from a 2×2×2 mesh. Electrons that spread over more than a quarter of the atoms are the band's, and give no value. Atoms' shares and charges, lengths and harmonic wavenumbers are r²SCAN's. A free energy adds the ideal gas and three modes for each atom that comes or goes, and no other change in the film's vibrations or edges. To see whether the glass itself had relaxed, each full shell's form was undone, with any missing O put back in the best of up to 25 holes. A form one hop away wasn't, and may include such a gain. It's the end of one of the lowest few hops, and others may end lower. In, Ga and Zn count as bonded to O within 2.65, 2.35 and 2.5 Å, and to H within 2.45, 2.2 and 2.25. A bond to O is broken or made if it passes that by 0.15 Å on both sides. Coordinates are in Å from the O, the vacant site, the H or the middle of two H.", "film's_making": "The film is modelled by 6 cubic, periodic and stoichiometric cells of 150 atoms, with no surface and no hydrogen of their own. A learned potential cooled each from a melt, at 30 K/ps from 1,900 to 700 K, at no pressure. Most compositions were cooled more slowly, but those like this one then tend to crystallise. 2 more of this film's cells were dropped for beginning to crystallise. r²SCAN relaxed the cells to zero pressure, though a cube keeps a shear stress of about 1 GPa, and aged them: it put a vacancy (neutral, and +2) or a proton at each O, or a hydride beside each metal atom, relaxed, undid that and relaxed again, and kept any form that was over 0.04 eV lower with no O–O or metal–metal bond. A wider search can still find lower ones. A sputtered or ALD film isn't made so, and its structure may differ.", "known_errors": "At 34 sites r²SCAN's search was repeated with twice the effort and another seed. Of their 60 forms, 49 kept their energy within 0.05 eV. Seven came out lower, by up to 0.4 eV (about 30% of r²SCAN's gap), and four higher, by up to 0.75. Forms in five compositions were relaxed again in cells eight times as large, in r²SCAN at the lower cutoff and with no new search. Some bare vacancies then gave their electrons to the band, and fell by 0.4 to 1.5 eV (30% of r²SCAN's gap or more), so the small cell can hold forms that a film wouldn't. They were all three neutral ones whose filled level lay within 0.3 eV of the conduction edge, three of 13 from there to 0.7, and seven of nine at +1 within 0.6, but none of 13 deeper forms. With electrons kept at the defect, 39 levels moved by 0.05 eV (root mean square; 4% of that gap), and 81 formation energies by 0.06, but 20 others, in which more than five atoms move over 0.5 Å, by 0.18 (15%). At the same structures, 16 r²SCAN levels differed in VASP by 0.04 eV, and 40 formation energies by 0.07 (root mean squares; 3 and 5% of the gap). From each method's conduction edge, 29 levels lay on average 0.57 eV higher in r²SCAN than in the RPA with G₀W₀'s edge, and 0.40 higher in HSE06 (19 and 14% of G₀W₀'s gap). DD-PBE0's and HISS's differed from the RPA's by 2 and 5% of it (root mean squares), though their gaps are 17% wider. Those tests were made before the hydroxyl was searched at −1. With about twice the starts its energy stayed within 0.05 eV at 17 of 24 sites, fell at six, by up to 0.3 eV (about 25% of r²SCAN's gap), and rose at one, by 0.4. A site then also starts from the whole cell's other minima, which lowered about one in eight, by a median of 0.3 eV and up to 1.2. Others may be missed by as much. In cells eight times as large, 20 forms with two electrons trapped beside one H were relaxed again too. Five of the nine whose filled level lay over r²SCAN's conduction edge or within 0.3 eV of it gave them to the band, but none of 11 deeper ones. With their electrons kept, their levels moved by 0.05 eV (root mean square; 3% of r²SCAN's gap). With the hydroxyl, 13 r²SCAN levels differed in VASP by 0.02 eV (2% of the gap), and 11 lay on average 0.57 eV over the RPA's, HSE06's 0.36 over, DD-PBE0's 0.04 under and HISS's 0.06 over (19, 12, 1 and 2% of G₀W₀'s gap). The correction for images puts its whole charge at the H, which by a model of two point charges lowers its level by about 0.02 eV.", "lab_check": "We found no measured thermodynamic level or formation energy of this defect in an amorphous film, so those and their trends with composition are unchecked. r²SCAN and HSE06 make H a shallow donor in crystalline ZnO, In₂O₃ and β-Ga₂O₃, as H or muonium is observed to be, while DD-PBE0 and HISS put its (+1/−1) level 0.3 eV under β-Ga₂O₃'s conduction edge. In dense amorphous InGaZnO₄ each method makes the lowest H⁺ stabler than the lowest H⁻ up to the conduction edge, in all eight cells, and in HSE06 no neutral atom was stable at any of 58 sites, as measured carriers and muons imply. A hydroxyl beside two trapped electrons, which was searched after that check, is stabler than the cell's lowest H⁺ at the edge in one of them in DD-PBE0 and HISS, and in none in r²SCAN or HSE06. With no bar set, H⁻'s filled level there (at the 50 or so sites where it stood out from the valence band) was on average 27% shallower in HSE06 than a measured state that grows with H but may be OH's, and 3 to 6% deeper in HISS and DD-PBE0. Five of hydrogen's harmonic wavenumbers in crystalline ZnO and In₂O₃ were 5.3% from measured ones in r²SCAN (root mean square, with the stretches' anharmonicity taken out), which just misses our bar of 5%. HSE06's gap of amorphous InGaZnO₄ is 21% under measured ones, and DD-PBE0's and HISS's are 8 to 9% over.", "cell": {"atoms": "In12 Zn60 O78", "side_Å": 12.24, "film's_density_g/cm³": 5.92}, "site": "cell 3, site 78, an O that was chosen at random, apart from its cell's others", "cell's_gap_eV": {"r²SCAN": 0.87, "HSE06": 1.99, "DD-PBE0": 2.71, "HISS": 2.87, "HSE06, relaxed": 2.01}, "calculated_static_permittivity_in_the_correction": 12.1, "charges": [{"charge": "+1", "starting_structures": "58, of which 14 went to another place or bonding", "hydrogen_is": "a hydroxyl", "hydrogen": [{"nearest_O_Å": 0.975, "next_O_Å": 1.82, "between_those_O_Å": 2.78, "nearest_O's_metals": "Zn at 2.02 Å (4 O), Zn at 2.07 Å (4 O), Zn at 2.41 Å (5 O)", "Bader_charge_e": 0.59}], "from_the_chosen_site_Å": 3.39, "film's_change": {"furthest_move": "Zn by 1.05 Å", "move_over_0.5_Å": "5 Zn and 1 O", "bonds_broken": "3 Zn–O", "bonds_made": "3 Zn–O"}, "atoms_within_3.5_Å_xyz": "H 0.00 0.00 0.00; O 0.02 -0.93 0.29; O -0.29 1.58 -0.86; Zn -0.78 2.09 0.96; Zn 1.70 1.37 -1.16; Zn -1.56 -1.63 1.34; Zn 1.69 -1.69 1.25; Zn -0.86 -2.00 -1.68; Zn -1.64 0.87 -2.14; O 0.22 1.38 2.49; O 2.27 -0.14 -2.22; O -0.87 -0.63 -3.03; O 2.72 1.92 0.45; Zn 2.22 1.25 2.30; Zn 2.53 -1.92 -1.40; O 0.79 -2.98 -1.60", "H's_wavenumbers_cm⁻¹": [3493, 970, 726], "formation_energy_eV": {"r²SCAN": -1.0, "HSE06": -0.84, "DD-PBE0": -0.53, "HISS": -0.56, "HSE06, relaxed": -0.83}, "of_which_the_images'_correction_in_r²SCAN_eV": 0.09, "a_lower_form_one_hop_away": {"hop": "the proton moves to another O", "barrier_in_r²SCAN_eV": 1.18, "formation_energy_eV": {"r²SCAN": -1.27, "HSE06": -1.1, "DD-PBE0": -0.79, "HISS": -0.83, "HSE06, relaxed": -1.08}}}, {"charge": "0", "searched_without": "any start from the hydroxyl beside trapped electrons, which with one electron may be a form too, and the lowest", "starting_structures": "2, of which 1 gave electrons to the conduction band", "hydrogen_is": "H on metal", "hydrogen": [{"nearest_O_Å": 2.315, "its_metals": "Zn at 1.69 Å (4 O), Zn at 1.73 Å (3 O)", "Bader_charge_e": -0.27}], "from_the_chosen_site_Å": 2.86, "film's_change": {"furthest_move": "Zn by 0.25 Å"}, "formation_energy_eV": {"r²SCAN": 1.74, "HSE06": 2.2, "DD-PBE0": 2.22, "HISS": 2.39, "HSE06, relaxed": 2.14}}, {"charge": "−1", "searched_as": "H⁻ on metal", "starting_structures": "45, of which 4 went to another place or bonding and 7 gave electrons to the conduction band", "hydrogen_is": "H on metal", "hydrogen": [{"nearest_O_Å": 2.393, "its_metals": "Zn at 1.66 Å (3 O), Zn at 1.76 Å (4 O), Zn at 2.22 Å (4 O)", "Bader_charge_e": -0.46}], "from_the_chosen_site_Å": 2.74, "film's_change": {"furthest_move": "Zn by 0.35 Å"}, "atoms_within_3.5_Å_xyz": "H 0.00 0.00 0.00; Zn -0.75 -0.62 1.34; Zn 0.71 -1.12 -1.16; Zn -0.17 1.96 -1.03; O 0.41 0.60 -2.28; O 0.87 -0.07 2.39; O -2.52 0.07 0.62; Zn 2.27 -0.73 1.28; Zn -2.37 -0.71 -1.13; O 0.96 2.55 0.57; O -1.11 -2.14 -1.40; O 1.58 -2.39 0.22; O 2.87 0.09 -0.36; Zn 0.39 1.88 2.40; O -1.15 -2.44 1.79; O -2.15 2.32 -0.86", "H's_wavenumbers_cm⁻¹": [1575, 900, 723], "highest_filled_Kohn–Sham_level_with_over_8%_on_H,_where_near_or_over_the_valence_edge_eV": {"r²SCAN": -0.42, "HSE06": -1.39, "DD-PBE0": -2.1, "HISS": -2.15, "HSE06, relaxed": -1.45}, "formation_energy_eV": {"r²SCAN": 1.23, "HSE06": 1.07, "DD-PBE0": 0.75, "HISS": 0.67, "HSE06, relaxed": 1.04}, "of_which_the_images'_correction_in_r²SCAN_eV": 0.13, "to_add_for_a_free_energy_eV": {"for its H, against 0.05 bar of H₂": {"100 °C": 0.31}}}, {"charge": "−1", "searched_as": "a hydroxyl beside two trapped electrons", "starting_structures": "96, of which 58 gave electrons to the conduction band, 2 trapped their charge elsewhere in the film and 3 went to another place or bonding. The structure given was relaxed from a minimum of another search in this cell", "hydrogen_is": "a hydroxyl", "hydrogen": [{"nearest_O_Å": 0.971, "next_O_Å": 2.25, "between_those_O_Å": 3.2, "nearest_O's_metals": "Zn at 2.02 Å (4 O), Zn at 2.04 Å (4 O), Zn at 2.23 Å (4 O)", "Bader_charge_e": 0.56}], "trapped_electrons": {"of_the_highest_filled_level": "In with 4 O has 20% (and gains 0.79 e), Zn with 3 O has 12% (and gains 0.30 e)", "closest_of_those_metals": "In–Zn at 2.58 Å, against 2.87 in the perfect film"}, "from_the_chosen_site_Å": 2.78, "film's_change": {"furthest_move": "O by 2.07 Å", "move_over_0.5_Å": "10 O and 5 Zn", "bonds_broken": "3 In–O and 9 Zn–O", "bonds_made": "1 In–O and 8 Zn–O"}, "atoms_within_3.5_Å_xyz": "H 0.00 0.00 0.00; O 0.25 0.72 -0.60; O -0.28 -1.89 1.18; Zn 2.28 0.57 -0.73; Zn -0.32 2.53 0.10; Zn -1.60 -2.05 -0.28; Zn -0.53 0.23 -2.64; O -0.92 -1.57 -2.07; O 2.30 -1.43 -0.77; Zn -1.10 -0.65 2.58; Zn 1.73 -2.07 1.05; Zn 1.13 -1.87 -2.34; O -2.41 0.72 2.04; Zn -3.18 0.76 0.22; O -2.27 2.47 -0.35; In 2.15 0.68 2.64", "H's_wavenumbers_cm⁻¹": [3632, 839, 771], "trapped_electrons'_Kohn–Sham_level_eV": {"r²SCAN": -0.15, "HSE06": -0.79, "DD-PBE0": -1.46, "HISS": -1.3, "HSE06, relaxed": -0.82}, "formation_energy_eV": {"r²SCAN": 0.55, "HSE06": 0.29, "DD-PBE0": -0.03, "HISS": 0.0, "HSE06, relaxed": 0.27}, "relaxed_at_+1,_in_r²SCAN_at_the_lower_cutoff": {"over_the_form_given_at_+1_eV": 0.36, "film's_furthest_atom_from_its_first_place_Å": 1.74}}], "level_(+1/−1)_from_the_conduction_edge_eV": {"r²SCAN": 0.77, "HSE06": 0.57, "DD-PBE0": 0.25, "HISS": 0.28, "HSE06, relaxed": 0.55}, "that_level_with_each_form_at_−1_eV": {"searched as H⁻ on metal": {"r²SCAN": 1.12, "HSE06": 0.96, "DD-PBE0": 0.64, "HISS": 0.61, "HSE06, relaxed": 0.94}, "searched as a hydroxyl beside two trapped electrons": {"r²SCAN": 0.77, "HSE06": 0.57, "DD-PBE0": 0.25, "HISS": 0.28, "HSE06, relaxed": 0.55}}, "that_level_with_the_lower_forms_one_hop_away_eV": {"r²SCAN": 0.91, "HSE06": 0.7, "DD-PBE0": 0.38, "HISS": 0.42, "HSE06, relaxed": 0.68}, "stable_charge_at_the_conduction_edge,_before_any_hop": {"r²SCAN": "+1", "HSE06": "+1", "DD-PBE0": "+1", "HISS": "+1", "HSE06, relaxed": "+1"}, "those_methods_agree_on_it": true, "notes": ["At charge +1, the film doesn't go back once the defect is undone, but in r²SCAN stays 0.13 eV over where it began.", "In the second form at −1, in r²SCAN, the highest filled level lies over the conduction edge or within 0.3 eV of it, so in a larger cell the band may take its electrons.", "In the second form at −1, the film doesn't go back once the defect is undone, but in r²SCAN stays 0.75 eV over where it began."], "note_on_the_runs": "A run of rough relaxations has up to four, with the time of all and the steps of the longest.", "run_times": ["rough r²SCAN relaxations of a search, in our DFT code, 61 runs (150 to 151 atoms): 36 to 1,438 s each on 4 vCPUs (AMD EPYC, Intel Xeon).", "relaxations with a learned potential, and not DFT, 2 runs (151 atoms): 5 s each on one shared H100.", "r²SCAN relaxation and single point, in our DFT code, 7 runs (150 to 151 atoms): 114 to 571 s each on 8 vCPUs (AMD EPYC, Intel Xeon).", "single points in HSE06, DD-PBE0, HISS, with the search for lower states, in our DFT code, 5 runs (150 to 151 atoms): 34 to 145 s each on one H100.", "HSE06 relaxation and single point, in our DFT code, 5 runs (150 to 151 atoms): 19 to 64 s each on one H100.", "r²SCAN force constants by finite differences, in our DFT code, 3 runs (151 atoms): 242 to 417 s each on 8 vCPUs (AMD EPYC, Intel Xeon).", "the molecule H₂ in each method, in our DFT code (2 atoms): 64 s on one H200.", "single points in r²SCAN, HSE06, DD-PBE0, HISS, with the search for lower states, in our DFT code (150 atoms): 119 s on one H100.", "single points in HSE06, with the search for lower states, in our DFT code (150 atoms): 34 s on one H100."]}